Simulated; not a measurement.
{"material": "amorphous Al₆₇Ta₃₃ oxide", "family": "amorphous high-κ oxides", "design": {"base": "Al", "second": "Ta", "second_percent": 33, "third": null, "third_percent": 0, "fourth": null, "fourth_percent": 0, "nitrogen": 0}, "nominal_atomic_percent": {"Al": 23.67, "O": 64.66, "Ta": 11.66}, "method": "One cell of this glass, which learned potentials quenched from the melt and DFT then relaxed. One cell's values scatter about the glass's. Springs kept the hot anions from pairing. So fast a quench leaves more disorder than a real glass has, and the composition may really crystallise or unmix. VASP then calculated the cells in r²SCAN+rVV10 at one k-point, without spin. A cell counts as relaxed if no force is over 0.15 eV/Å. A learned potential proposes how the ions follow a strain or a field, and directions in which it slides are pinned. That can leave one cell's modulus a fifth too high. The moduli are Voigt's averages, an upper bound. Neighbours are counted within 1.32 times the cation's usual distance to its three nearest anions, and their means are over the cations. The mean bond length averages each kind of bond's median. The formation energy is from the elements' crystals and molecules, whose runs had their own cutoff and k-meshes, with no correction. The electrons' responses are plain r²SCAN's. The spectrum is of independent electrons on a finer mesh, with the empty bands raised by HSE06's shift. Tauc's line is fitted where α is 30,000 to 200,000 per cm, and no gap is given where it ends well below the cells' lowest transitions. The index is at 633 nm, from ε∞ in a finite field, with that spectrum's dispersion.", "check_against_measurements": {"summary": "Against measurements on dense films and bulk glasses of oxides and oxynitrides, this method's mean error, and its root-mean-square error in a change, were: density 1% low and 5% (45 cases); Young's modulus 18% low and 21% (29 cases); index 1% high and 3% (34 cases); dielectric constant κ 3% low and 37% (76 cases); Tauc gap 13% low and 23% (31 cases, and 1 with no value). Over amorphous materials of all sorts, they were 1% high and 2% for 50 bond lengths, and 1% high and 13% for 53 coordination numbers. No formation energy or thermal conductivity was compared.", "properties": {"density": {"bar": "met", "least_change_taken_as_resolved": "12%"}, "Young's modulus": {"bar": "missed, with an error in a change of 21% (23% among films), against a bar of 11% and 64% for predicting no change", "least_change_taken_as_resolved": "26%"}, "refractive index": {"bar": "missed, with an error in a change of 4.1% among films, against a bar of 3.5% and 19% for predicting no change", "least_change_taken_as_resolved": "7%"}, "dielectric constant κ": {"bar": "missed, with an error in a change of 37% (45% among films), against a bar of 15% and 90% for predicting no change", "least_change_taken_as_resolved": "57%"}, "Tauc gap": {"bar": "missed, with an error in a change of 23%, against a bar of 9% and 39% for predicting no change", "least_change_taken_as_resolved": "26%"}, "mean bond length": {"bar": "missed, with an error in a change of 2.7% among films, against a bar of 2% and 22% for predicting no change", "least_change_taken_as_resolved": "4%"}, "mean coordination number": {"bar": "missed, with an error in a change of 13% (15% among films), against a bar of 10% and 69% for predicting no change", "least_change_taken_as_resolved": "17%"}}}, "atoms_in_the_cell": {"Al": 24, "O": 66, "Ta": 12}, "density_g_per_cm3": 5.091, "youngs_modulus_gpa": 127.243, "mean_coordination": 4.944, "mean_bond_length_angstrom": 1.87, "formation_energy_ev_per_atom": -3.128, "static_dielectric_constant": 9.707, "refractive_index": 1.819, "tauc_gap_ev": 5.101, "bulk_modulus_gpa": 95.393, "shear_modulus_gpa": 49.794, "electronic_dielectric_constant": 3.219, "hse06_gap_between_levels_at_gamma_ev": 4.288, "failures": [], "structure_from_the_learned_potential": {"cubic_cell_side_angstrom": 10.934, "positions_angstrom": {"Al": [[7.155, 9.303, 10.908], [5.802, 3.152, 10.08], [3.585, 2.531, 1.458], [3.531, 2.378, 8.925], [7.808, 3.852, 5.004], [5.647, 8.094, 8.998], [3.083, 4.386, 6.927], [3.871, 6.673, 4.924], [10.022, 8.426, 10.265], [1.207, 9.929, 1.157], [6.877, 5.59, 3.246], [3.909, 5.546, 9.762], [6.108, 6.051, 0.194], [4.125, 9.773, 5.72], [2.956, 7.649, 7.702], [4.49, 5.453, 2.088], [9.665, 10.658, 2.917], [8.958, 7.695, 2.26], [4.544, 3.834, 4.405], [9.406, 5.32, 10.209], [9.733, 4.775, 2.383], [5.993, 1.21, 5.417], [0.094, 2.646, 8.93], [5.587, 0.353, 8.39]], "O": [[8.948, 5.285, 0.889], [10.702, 4.254, 9.649], [8.303, 5.513, 8.851], [2.713, 10.808, 5.906], [0.52, 8.828, 5.351], [9.803, 2.784, 1.581], [5.488, 2.164, 8.67], [0.57, 1.888, 5.903], [9.825, 1.902, 7.782], [9.407, 10.606, 6.542], [5.92, 9.78, 9.41], [5.353, 10.867, 6.545], [2.204, 3.841, 5.219], [5.761, 4.901, 9.854], [8.448, 4.651, 3.535], [0.641, 4.201, 7.409], [7.529, 5.254, 6.079], [2.311, 6.878, 4.105], [1.653, 1.827, 9.194], [3.53, 4.203, 8.663], [6.169, 9.682, 1.38], [2.495, 10.686, 0.252], [2.801, 9.2, 8.512], [9.953, 1.018, 4.08], [0.421, 10.484, 8.145], [8.214, 10.793, 10.48], [9.962, 1.52, 10.077], [4.239, 6.145, 0.516], [4.237, 7.069, 8.833], [10.388, 6.756, 9.809], [3.871, 3.89, 2.664], [4.359, 9.599, 3.978], [0.071, 6.044, 5.145], [3.106, 2.529, 7.1], [7.18, 2.557, 0.095], [0.833, 7.718, 7.929], [6.223, 5.145, 1.662], [4.484, 2.127, 4.965], [0.175, 3.875, 3.376], [6.496, 0.37, 3.964], [4.924, 6.323, 3.548], [10.413, 6.566, 2.608], [8.789, 8.44, 0.613], [2.082, 5.874, 9.924], [1.809, 2.613, 1.216], [6.527, 7.651, 7.548], [9.339, 7.582, 6.708], [1.4, 8.76, 2.428], [1.961, 1.612, 3.657], [3.752, 0.542, 8.855], [0.141, 0.272, 1.887], [6.242, 4.071, 4.171], [7.572, 2.085, 5.644], [7.451, 0.539, 8.114], [2.319, 6.02, 7.251], [7.533, 7.169, 3.003], [3.835, 8.053, 6.15], [0.472, 9.396, 10.6], [9.528, 3.496, 5.6], [9.763, 8.974, 3.228], [4.238, 5.077, 5.719], [9.291, 9.147, 8.79], [8.339, 0.442, 2.033], [6.577, 7.585, 10.44], [4.179, 2.82, 10.779], [4.357, 1.089, 2.082]], "Ta": [[8.641, 1.574, 0.606], [2.435, 1.65, 5.558], [5.327, 10.603, 2.739], [0.359, 4.298, 5.412], [0.674, 7.669, 3.761], [0.836, 5.807, 8.661], [7.933, 6.5, 7.325], [10.643, 8.981, 7.034], [2.071, 10.685, 9.347], [9.523, 1.495, 5.865], [9.11, 0.196, 8.712], [0.607, 2.149, 2.477]]}}, "structure_relaxed_by_dft": {"cubic_cell_side_angstrom": 10.812, "positions_angstrom": {"Al": [[7.142, 9.19, 0.029], [5.749, 3.21, 10.033], [3.551, 2.529, 1.512], [3.53, 2.356, 8.92], [7.683, 3.817, 4.902], [5.793, 7.903, 9.009], [3.009, 4.376, 6.987], [3.865, 6.57, 4.923], [9.93, 8.348, 10.072], [1.167, 9.802, 1.113], [6.648, 5.414, 3.283], [3.977, 5.555, 9.865], [6.764, 5.871, 0.563], [4.093, 9.664, 5.699], [3.156, 7.521, 7.669], [4.335, 5.379, 2.108], [9.467, 10.501, 2.93], [8.848, 7.599, 2.173], [4.344, 3.735, 4.452], [9.185, 5.236, 9.831], [9.494, 4.637, 2.171], [5.945, 1.183, 5.439], [0.15, 2.631, 8.834], [5.567, 0.339, 8.379]], "O": [[8.487, 5.138, 0.584], [10.582, 4.211, 9.546], [8.474, 5.466, 8.228], [2.649, 10.643, 5.973], [0.635, 8.753, 5.188], [9.738, 2.883, 1.492], [5.435, 2.177, 8.63], [0.544, 1.997, 5.811], [9.732, 1.943, 7.699], [9.249, 10.566, 6.413], [5.945, 9.621, 9.38], [5.306, 10.719, 6.549], [2.275, 3.774, 5.117], [5.846, 4.966, 9.983], [8.247, 4.441, 3.334], [0.818, 4.125, 7.354], [7.359, 5.579, 5.413], [2.314, 6.737, 4.052], [1.674, 1.789, 9.151], [3.527, 4.228, 8.705], [6.176, 9.509, 1.453], [2.507, 10.544, 0.294], [2.608, 8.999, 8.365], [9.86, 1.048, 4.006], [0.369, 10.453, 7.994], [8.172, 10.683, 10.391], [9.912, 1.504, 9.973], [3.803, 6.077, 0.695], [4.343, 6.987, 8.826], [10.22, 6.653, 9.819], [3.687, 3.837, 2.754], [4.244, 9.535, 3.947], [0.013, 5.986, 5.084], [3.057, 2.524, 7.11], [7.133, 2.529, 0.079], [0.441, 7.547, 7.758], [5.963, 4.819, 1.73], [4.382, 1.99, 4.972], [0.167, 3.793, 3.38], [6.499, 0.268, 4.057], [4.938, 6.236, 3.576], [10.192, 6.378, 2.464], [8.825, 8.475, 0.631], [2.077, 6.058, 9.759], [1.786, 2.507, 1.225], [6.508, 7.608, 7.435], [9.063, 7.87, 6.193], [1.258, 8.576, 2.327], [1.93, 1.469, 3.656], [3.754, 0.472, 8.81], [0.035, 0.219, 1.829], [6.062, 3.855, 4.213], [7.476, 2.118, 5.648], [7.374, 0.6, 8.036], [2.287, 6.065, 7.163], [7.338, 6.795, 2.312], [3.923, 7.944, 6.1], [0.49, 9.357, 10.371], [9.373, 3.601, 5.601], [9.49, 8.805, 3.295], [4.204, 5.015, 5.776], [9.151, 9.041, 8.619], [8.171, 0.505, 2.078], [6.742, 7.423, 10.408], [4.149, 2.791, 10.715], [4.414, 1.135, 2.114]], "Ta": [[8.568, 1.562, 0.612], [2.44, 1.602, 5.558], [5.326, 10.491, 2.762], [0.403, 4.224, 5.327], [0.656, 7.482, 3.71], [0.808, 5.789, 8.579], [7.893, 6.592, 6.856], [10.526, 8.971, 6.831], [2.038, 10.542, 9.261], [9.401, 1.555, 5.804], [9.035, 0.216, 8.62], [0.585, 2.061, 2.5]]}}, "run_times": ["melt and quench on the learned potential PET-MAD-S 1.6 (with VASP's single points, to correct its pressure), 6 runs (96 to 102 atoms): 2,955 to 7,407 s each on 4 vCPUs (AMD EPYC, Intel Xeon).", "r²SCAN+rVV10 relaxation in VASP, 6 runs (96 to 102 atoms): 256 to 837 s each on 16 vCPUs (AMD EPYC, Intel Xeon).", "r²SCAN response to a field in VASP, 4 runs (102 atoms): 741 to 1,943 s each on 16 vCPUs (AMD EPYC, Intel Xeon).", "r²SCAN+rVV10 force constants in VASP, 4 runs (102 atoms): 464 to 2,838 s each on 16 vCPUs (AMD EPYC, Intel Xeon).", "r²SCAN+rVV10 elastic constants in VASP, 6 runs (96 to 102 atoms): 625 to 1,317 s each on 16 vCPUs (AMD EPYC, Intel Xeon).", "HSE06 levels in VASP, 4 runs (102 atoms): 121 to 168 s each on 16 vCPUs (AMD EPYC, Intel Xeon).", "r²SCAN optical spectrum in VASP, 4 runs (102 atoms): 426 to 639 s each on 16 vCPUs (AMD EPYC, Intel Xeon)."]}